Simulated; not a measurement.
{"formula": "HgCdS2", "space_group": "R-3m", "property": "Bader charges", "method": {"name": "r²SCAN+rVV10, with Bader's analysis of the density", "program": "our DFT code", "known_error": "In our tests on over 100 crystals, our DFT code's and VASP's mean charges of an element differed by 0.01 e in the median, and by about 0.3 e at most, in perchlorates, where our DFT code's match a calculation with all the electrons."}, "notes": ["A Bader charge is not an oxidation state: in a salt it's usually smaller, and in an alloy it also counts how the atoms share the space.", "Our own script averages the atoms' charges, and gives any maximum of the density on a bond between two like atoms of a non-metal or metalloid to those atoms.", "The values leave out spin–orbit coupling.", "The remaining notes are on the crystal's structure and ground state.", "Without spin–orbit coupling, a narrow gap in r²SCAN+rVV10 of a compound of Sb, Te, Hg or Tl can be too wide as well as too narrow."], "caution": "The crystal's structure or ground state is in some doubt; see the notes after the results.", "values": {"mean_charges_e": {"Hg": 0.46, "Cd": 1.03, "S": -0.75}, "mean_basin_volumes_Å3": {"Hg": 32.5, "Cd": 16.9, "S": 27.2}}, "structure": {"cell": {"a": 4.06, "c": 21.81}, "sites": [["Hg", "3a", 0, 0, 0], ["Cd", "3b", 0, 0, 0.5], ["S", "6c", 0, 0, 0.1059]], "relaxed_in": "r²SCAN+rVV10", "starting_structure": "a calculated one from the Alexandria database"}, "ground_state": {"method": "r²SCAN+rVV10", "program": "our DFT code", "energy_above_hull_meV_per_atom": 106, "magnetic_order": "none"}, "notes_on_the_results": {"notes": ["The remaining notes are on the crystal's structure and ground state.", "Another structure of this formula, one built by analogy in space group P-4m2, lies 80 meV per atom below the crystal."]}, "run_times": {"this_property": ["Our DFT code, r²SCAN+rVV10 single point with Bader charges (4 atoms, 400 k-points): 14 s on 4 vCPUs (Intel Xeon)."]}}